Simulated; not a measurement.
{"formula": "K3PaBr6", "space_group": "P2_1/c", "property": "band gap", "method": {"name": "HSE06, without phonons or spin–orbit coupling", "program": "dft", "known_error": "We have no test on such magnets, and in our tests on four magnetic dioxides of actinides HSE06 missed the measured gap by 0.3 eV on average."}, "notes": ["Spin–orbit coupling, which is left out, splits a partly filled f shell, and may change this gap markedly.", "The remaining notes are on the crystal's structure and ground state.", "Few compounds of Pa have been made, so a missing competing phase is likelier than usual.", "A partly filled 5f shell has several states in r²SCAN, and a calculation can end in one that is up to 0.1 eV per atom above the lowest, with another gap and another ranking of the magnetic orders.", "r²SCAN puts the filled 5f levels of protactinium too high and the empty ones too low, so the real gap may be much wider than r²SCAN's, as it was by 1.5 to 2 eV in our tests of three dioxides.", "r²SCAN+rVV10 can choose the wrong magnetic order, or give one to a crystal that really has none."], "caution": "The crystal's structure or ground state is in some doubt; see the notes after the results.", "structure": {"cell": {"a": 7.628, "b": 8.483, "c": 13.213, "beta": 122.35}, "sites": [["K", "2a", 0, 0, 0], ["K", "4e", 0.2011, 0.0952, 0.7416], ["Pa", "2d", 0.5, 0, 0.5], ["Br", "4e", 0.1245, 0.174, 0.439], ["Br", "4e", 0.2622, 0.7042, 0.4203], ["Br", "4e", 0.4098, 0.0617, 0.2586]], "relaxed_in": "r²SCAN+rVV10", "starting_structure": "a calculated one from the Alexandria database"}, "values": {"band_gap_eV": 1.72, "gap_type": "direct", "valence_top_at": "Γ", "conduction_bottom_at": "Γ", "least_direct_gap_eV": 1.72, "band_gap_with_spin_orbit_eV": null}, "ground_state": {"method": "r²SCAN+rVV10", "program": "dft", "energy_above_hull_meV_per_atom": 54, "band_gap_eV": 0.79, "band_gap_with_spin_orbit_eV": 0.63, "magnetic_order": "ferromagnetic", "kind_of_order_is_decided_in_this_method": false}, "notes_on_the_results": {"notes": ["Both edges belong to the majority spin.", "HSE06 with spin–orbit coupling isn't set up here for magnets. The change that the coupling makes in r²SCAN+rVV10 would leave a gap of 1.56 eV, but what it does to this partly filled shell there needn't hold in HSE06.", "The remaining notes are on the crystal's structure and ground state.", "The ground state's moments on protactinium are the spins alone, without the orbital moments that spin–orbit coupling brings. The real moments on protactinium, and their order, may be quite different, or they may vanish.", "The magnetic order is undecided, since the lowest states are too close to rank with confidence. The spins lie 7.6 Å or more apart and hardly couple, so they would be paramagnetic at all but the lowest temperatures."]}, "run_times": {"this_property": ["HSE06 single point with band energies, 2 runs (20 atoms, 12 k-points, bands at 3 k-points, spin-polarised): 8.7 to 8.9 min each on 32 vCPUs.", "PBEsol+U single point, 2 runs (20 atoms, 4 k-points, spin-polarised): 18 s to 5.1 min each on 4 vCPUs (Intel Xeon).", "PBEsol+U search for the lowest filling of the orbitals (20 atoms, 4 k-points, spin-polarised, light settings): 4.2 min on 4 vCPUs (Intel Xeon).", "Together these used 10 vCPU-hours."]}}